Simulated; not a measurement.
{"formula": "Zr3Ti3GeSi2", "space_group": "P-62m", "property": "plasma frequency and Fermi velocity", "method": {"name": "r²SCAN", "program": "The DFT code and BoltzTraP2 26.3.1", "known_error": "In our tests on 28 metals, its plasma frequencies missed the measured ones by 13% in the median and were mostly too high, most of all in the magnets Fe and FeSn, at 1.7 and 2.6 times the measured."}, "notes": ["BoltzTraP2 interpolated the bands from 140 irreducible k-points. The sums over the Fermi surface are at 300 K, without spin–orbit coupling. The plasma frequency is Drude's, unscreened. All electrons are taken to have one mean free path λ, which isn't calculated. Correlations that make electrons heavier are left out."], "structure": {"cell": {"a": 7.07, "c": 3.694}, "sites": [["Zr", "3f", 0.4081, 0, 0], ["Ti", "3g", 0.7467, 0, 0.5], ["Ge", "1a", 0, 0, 0], ["Si", "2d", "1/3", "2/3", 0.5]], "relaxed_in": "r²SCAN", "starting_structure": "a calculated one from the Open Quantum Materials Database"}, "values": {"plasma_frequency_eV": 2.64, "rms_fermi_velocity_1e5_m_per_s": 2.84, "resistivity_times_mean_free_path_1e-16_ohm_m2": 21.3, "lowest_plasma_frequency_eV": 1.66, "highest_plasma_frequency_eV": 3.92, "resistivity_times_mean_free_path_along_best_axis_1e-16_ohm_m2": 9.74, "resistivity_times_mean_free_path_along_worst_axis_1e-16_ohm_m2": 52.7}, "ground_state": {"method": "r²SCAN", "program": "dft", "energy_above_hull_meV_per_atom": 26, "magnetic_order": "none"}, "notes_on_the_results": {"notes": ["The plasma frequency is 1.66 eV in the ab plane and 3.92 along c, with a root mean square of 2.64. On their own k-mesh, these sums have 0.59 states per eV and atom at the Fermi level.", "The resistivity times λ is 52.7 × 10⁻¹⁶ Ω m² in the ab plane and 9.74 along c, with a harmonic mean of 21.3."]}, "run_times": {"this_property": ["r²SCAN single point with band energies (9 atoms, 396 k-points, bands at 56 k-points): 17 s on 4 vCPUs (AMD EPYC).", "r²SCAN single point with band energies, 2 runs (9 atoms, 396 k-points): 10 s (bands at 140 k-points) and 19 s (bands at 320 k-points) on 16 vCPUs (AMD EPYC).", "BoltzTraP2, band interpolation and Boltzmann transport, 2 runs (9 atoms, 8 bands): 3 s (56 irreducible k-points) and 4 s (140 irreducible k-points) on 4 vCPUs (Intel Xeon).", "Together these used 9.3 vCPU-minutes."]}}